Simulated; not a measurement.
{"formula": "C12H10Br2N2Zn", "space_group": "P-1", "property": "Bader charges", "method": {"name": "r²SCAN+rVV10, with Bader's analysis of the density", "program": "our DFT code", "known_error": "In our tests on over 100 crystals, our DFT code's and VASP's mean charges of an element differed by 0.01 e in the median, and by about 0.3 e at most, in perchlorates, where our DFT code's match a calculation with all the electrons."}, "notes": ["Sites are numbered by element in the order of the structure's list, and are given only where an element's atoms differ by 0.05 e or more.", "A Bader charge is not an oxidation state: in a salt it's usually smaller, and in an alloy it also counts how the atoms share the space.", "Our own script averages the atoms' charges, and gives any maximum of the density on a bond between two like atoms of a non-metal or metalloid to those atoms.", "The remaining notes are on the crystal's structure and ground state.", "The gap in r²SCAN+rVV10 is typically 20 to 30% too narrow, by our tests."], "values": {"mean_charges_e": {"N": -1.36, "H": 0.09, "Zn": 1.12, "C": 0.17, "Br": -0.64}, "charges_of_unlike_sites_e": {"C1": 0.52, "C2": 0.52, "C3": -0.01, "C4": -0.01, "C5": 0.53, "C6": 0.53, "C7": -0.01, "C8": -0.01, "C9": 0.0, "C10": 0.01, "C11": -0.02, "C12": -0.02}, "mean_basin_volumes_Å3": {"N": 13.7, "H": 6.4, "Zn": 12.7, "C": 10.5, "Br": 40.2}}, "structure": {"cell": {"a": 5.43, "b": 7.721, "c": 15.386, "alpha": 77.87, "beta": 88.29, "gamma": 89.58}, "sites": [["N", "2i", 0.1217, 0.3263, 0.3227], ["N", "2i", 0.1316, 0.6632, 0.153], ["H", "2i", 0.0046, 0.219, 0.747], ["H", "2i", 0.0377, 0.4726, 0.6252], ["H", "2i", 0.0317, 0.1035, 0.6266], ["H", "2i", 0.0609, 0.2693, 0.0564], ["H", "2i", 0.262, 0.1075, 0.2805], ["H", "2i", 0.2494, 0.565, 0.0439], ["H", "2i", 0.3228, 0.0461, 0.836], ["H", "2i", 0.3487, 0.6606, 0.5329], ["H", "2i", 0.3533, 0.163, 0.5142], ["H", "2i", 0.4012, 0.0702, 0.0808], ["Zn", "2i", 0.3486, 0.5048, 0.2425], ["C", "2i", 0.0253, 0.2275, 0.8157], ["C", "2i", 0.0461, 0.6127, 0.6252], ["C", "2i", 0.0436, 0.9635, 0.6263], ["C", "2i", 0.0573, 0.2561, 0.9877], ["C", "2i", 0.1218, 0.1527, 0.3223], ["C", "2i", 0.1164, 0.6511, 0.0676], ["C", "2i", 0.2038, 0.131, 0.8664], ["C", "2i", 0.2206, 0.7193, 0.5736], ["C", "2i", 0.2232, 0.9008, 0.5734], ["C", "2i", 0.226, 0.1456, 0.955], ["C", "2i", 0.3972, 0.0237, 0.52], ["C", "2i", 0.4111, 0.0513, 0.0128], ["Br", "2i", 0.3821, 0.6543, 0.8344], ["Br", "2i", 0.4579, 0.6983, 0.3381]], "relaxed_in": "r²SCAN+rVV10", "starting_structure": "a measured one from the Crystallography Open Database"}, "ground_state": {"method": "r²SCAN+rVV10", "program": "our DFT code", "energy_above_hull_meV_per_atom": 197, "magnetic_order": "none"}, "run_times": {"this_property": ["Our DFT code, r²SCAN+rVV10 single point with Bader charges (54 atoms, 64 k-points): 33 s on 16 vCPUs (AMD EPYC)."]}}